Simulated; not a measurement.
{"material": "amorphous SiO₂/largely crystalline HfO₂ with an oxide layer of 50% V and 50% Y, at 3.6×10¹⁴ cations/cm²", "family": "thinner and thicker dipole layers between amorphous silica and largely crystalline hafnia", "design": {"dopant": "V", "codopant": "Y", "share": 50, "cations": 4}, "added_cations_1e14_per_cm2": {"V": 1.81, "Y": 1.81}, "method": "Learned potentials made this structure. NEP89 quenched the two films, and PET-MAD relaxed them, and then, with every mass set to 25 u, melted the middle of the stack at 5000 K, held it at 3200 K for 4.5 ps, cooled it to 1400 K in 9 ps and then to 100 K, and relaxed it. r²SCAN at 500 eV (PAW, Γ point, dipole correction) then relaxed it for up to 12 steps, towards 0.12 eV/Å. Atoms tagged 0 stayed where the potentials put them, and those tagged 2 moved as one body. The undoped stacks' and crystalline oxides' values were calculated beforehand in the DFT code, with the same PAW files. A threshold shift is the vacuum step of a blank, which is the same stack with a layer of HfO₂, less this stack's. The blank's layer has as many cations as this one. What HSE06 adds to the blank is taken from a blank with eight. No cell was tested for whether bonds still join the silica to the hafnia.", "check_against_measurements": "At this dose the method failed its check. With La, Al and Y, mean shifts from the blank were 0.165 V off, where predicting no shift gives 0.166, though the three came out in the measured order. From the stack with no layer, which wasn't the check's zero, they were 0.05 V off. The measured values were interpolated or scaled from other doses, and the other elements and quantities are unchecked at this one. No measured shift was compared for V. Measured with Y alone, in other stacks: −0.14 V for 0.1 nm of its oxide, and −0.22 V for 0.7 nm (Zheng et al., IEEE Transactions on Electron Devices, 2022).", "limits": "There is no silicon channel, gate metal or fixed charge, and the layer was put at the interface by hand. The potentials have no explicit long-range electrostatics. PET-MAD's energies favour large dipoles more than r²SCAN's do, so it probably exaggerates differences between layers. The slab's free faces can set its gap. The melt's height is fixed by an assumed volume for each oxide, which the added thickness mostly repeats.", "note": "This is one small glass. Its step scatters from glass to glass by 0.6 to 1.2 V, depending on the layer, so only the mean of many is a prediction. A state's shares are as the DFT code divides it among the atoms, and another division would give other shares.", "zero_of_the_shifts": "The blank only adds HfO₂ to HfO₂, which should shift nothing, yet its vacuum step lies 0.21 ± 0.05 V from that of the stack with no layer, for an unknown cause. So the zero of these shifts is unsure by about that much, and those from the blank were mostly more negative than the measured ones. This layer's mean shift is negative from the blank and positive from the stack with no layer, so the calculation doesn't show which way it moves a threshold.", "threshold_shift_of_all_cells_V": {"mean": -0.202, "standard_error": 0.075, "cells": 128, "mean_from_the_stack_with_no_layer": 0.011}, "r2SCAN": {"vacuum_step_hafnia_less_silica_eV": -0.98, "slab_gap_eV": 2.741, "highest_filled_state_shares": {"Si": 0.0, "O": 0.96, "Hf": 0.04, "Y": 0.0, "V": 0.0}, "lowest_empty_state_shares": {"Si": 0.01, "O": 0.28, "Hf": 0.01, "Y": 0.0, "V": 0.7}, "threshold_shift_V": -0.732, "largest_force_left_eV_per_angstrom": 0.052, "dopants": {"V": {"effective_coordination_number": 3.76, "oxygen_bond_angstrom": 1.706, "share_of_its_oxygens_on_Si": 0.29, "share_of_its_oxygens_on_Hf": 0.43}, "Y": {"effective_coordination_number": 4.96, "oxygen_bond_angstrom": 2.218, "share_of_its_oxygens_on_Si": 0.62, "share_of_its_oxygens_on_Hf": 0.38}}, "Si_O_Si_bridges": 43, "oxygens_on_one_Si": 10, "O_O_bonds": 0}, "structure_from_the_learned_potentials": {"cell_angstrom": [10.5, 10.5, 29.0], "elements": "Si O Si O O O O Si Si Si O Si Si O O O O O Si O O O Si Si O O Si O O Si Si O Si O O O O O Si O O Si O O O O O Si Si O O O O Si Si O O O O O O Si Si O O O O Si O Si O O O Hf Hf O Hf Hf O Hf Hf O O O O O O O O O Hf Hf Hf O O O O O O O Hf Hf Hf Hf O O O O Hf O O O Hf O O Hf O O O O O Hf O O O O O Hf O O O O Hf O Hf Hf Hf Hf O O O O O Hf O Y O O O Y O O O V O V", "tags": "111110010000110110011101010101100001001110000101001011000001110010111011222111211211211111222111121211121212111112122212112122121112111112111221111111111111", "positions_angstrom": [[6.493, 6.954, 9.981], [0.085, 0.397, 12.607], [0.889, 3.603, 10.895], [4.385, 3.015, 12.654], [7.094, 0.795, 9.807], [4.228, 0.771, 6.328], [3.615, 0.023, 8.683], [0.678, 6.57, 10.348], [8.544, 1.323, 6.444], [1.654, 8.799, 6.949], [7.317, 7.693, 6.426], [6.32, 3.353, 6.481], [7.319, 6.19, 12.708], [6.449, 3.324, 10.658], [10.498, 6.438, 8.87], [6.637, 7.646, 13.127], [7.091, 5.996, 11.135], [3.289, 8.769, 6.78], [4.272, 9.977, 7.298], [6.772, 8.462, 10.606], [10.232, 2.463, 10.922], [8.776, 6.357, 13.363], [1.027, 1.058, 6.16], [6.168, 2.124, 9.522], [3.034, 5.487, 8.346], [4.601, 2.027, 10.094], [7.544, 6.204, 7.068], [0.092, 7.669, 11.31], [8.376, 9.32, 8.309], [4.848, 3.311, 11.12], [7.611, 4.428, 14.701], [3.107, 3.1, 7.455], [0.102, 6.146, 7.29], [7.594, 2.522, 5.896], [7.888, 10.376, 6.029], [9.067, 3.712, 14.623], [9.104, 5.886, 6.761], [1.35, 9.315, 8.49], [2.907, 2.487, 13.166], [9.673, 10.468, 10.27], [0.423, 5.137, 11.266], [2.081, 4.222, 7.99], [1.308, 1.248, 7.765], [0.946, 4.78, 6.982], [2.177, 1.953, 5.382], [1.94, 3.046, 11.983], [8.712, 1.345, 8.089], [6.759, 8.988, 12.162], [7.343, 9.203, 7.029], [6.665, 4.953, 6.488], [6.875, 3.304, 15.588], [1.139, 9.95, 5.902], [5.435, 9.851, 12.56], [3.605, 5.934, 9.791], [8.544, 0.18, 9.213], [5.803, 9.532, 7.42], [6.145, 2.661, 7.959], [0.892, 7.412, 6.64], [7.179, 6.339, 8.647], [6.757, 4.823, 13.373], [1.443, 3.7, 9.385], [0.189, 0.903, 11.093], [2.012, 0.276, 8.877], [4.918, 3.121, 5.644], [2.319, 6.694, 10.423], [10.025, 1.533, 5.8], [1.645, 0.697, 10.388], [9.391, 10.198, 13.475], [4.057, 4.656, 10.674], [3.613, 2.255, 6.155], [4.888, 6.912, 9.732], [8.075, 9.833, 12.547], [2.073, 9.658, 21.77], [9.079, 7.987, 22.9], [0.34, 5.55, 21.291], [9.92, 8.796, 14.092], [9.093, 2.645, 20.651], [8.914, 2.168, 15.964], [9.089, 4.561, 21.797], [0.08, 5.506, 17.296], [4.022, 5.46, 17.35], [7.33, 6.742, 23.028], [2.062, 1.904, 18.652], [7.277, 1.115, 20.509], [5.578, 1.595, 22.474], [0.359, 8.984, 19.583], [5.526, 1.758, 18.72], [10.475, 6.41, 15.538], [1.829, 4.536, 17.265], [5.702, 4.242, 17.908], [3.82, 0.259, 22.307], [7.322, 0.259, 22.318], [5.577, 7.995, 22.893], [3.814, 8.842, 19.579], [3.835, 3.616, 20.269], [9.08, 1.687, 18.816], [0.293, 1.691, 16.668], [3.832, 9.181, 23.61], [4.152, 9.205, 15.105], [9.08, 1.591, 22.49], [0.308, 0.46, 18.514], [2.212, 2.619, 16.585], [3.81, 0.254, 18.577], [3.84, 5.554, 21.29], [0.408, 6.388, 19.151], [2.079, 1.595, 22.472], [3.686, 6.18, 19.275], [2.068, 7.088, 21.093], [7.32, 5.342, 17.679], [3.781, 1.057, 20.469], [9.053, 4.23, 17.42], [3.976, 3.707, 16.323], [2.074, 2.656, 20.65], [5.59, 4.568, 21.787], [2.048, 9.835, 18.034], [0.319, 0.257, 22.317], [5.57, 7.087, 21.087], [3.83, 6.74, 23.03], [5.669, 6.814, 17.52], [0.325, 9.177, 23.618], [3.747, 1.228, 16.753], [7.392, 0.317, 18.602], [7.319, 9.18, 23.618], [8.89, 6.988, 17.516], [2.089, 4.565, 21.788], [0.33, 6.736, 23.037], [7.354, 3.656, 20.203], [7.345, 5.551, 21.29], [0.326, 3.68, 20.222], [2.581, 7.292, 17.108], [5.584, 9.772, 18.09], [5.579, 9.66, 21.758], [5.484, 2.392, 16.762], [7.376, 8.927, 19.607], [9.133, 8.025, 19.223], [5.622, 7.957, 19.166], [5.594, 2.668, 20.664], [2.076, 7.99, 22.898], [3.151, 0.83, 13.25], [7.474, 5.769, 15.656], [0.394, 1.104, 20.484], [9.083, 7.084, 21.092], [9.073, 9.654, 21.772], [2.079, 7.95, 19.111], [9.118, 9.776, 17.914], [0.364, 6.838, 13.266], [4.203, 6.332, 15.38], [5.417, 1.078, 14.729], [2.217, 7.585, 14.207], [8.666, 7.593, 15.43], [7.306, 1.262, 16.832], [7.36, 6.313, 19.424], [8.942, 0.712, 14.638], [4.528, 10.498, 13.934], [2.224, 2.834, 14.562], [3.26, 7.69, 15.467]]}, "structure_after_r2SCAN": {"cell_angstrom": [10.5, 10.5, 29.0], "elements": "Si O Si O O O O Si Si Si O Si Si O O O O O Si O O O Si Si O O Si O O Si Si O Si O O O O O Si O O Si O O O O O Si Si O O O O Si Si O O O O O O Si Si O O O O Si O Si O O O Hf Hf O Hf Hf O Hf Hf O O O O O O O O O Hf Hf Hf O O O O O O O Hf Hf Hf Hf O O O O Hf O O O Hf O O Hf O O O O O Hf O O O O O Hf O O O O Hf O Hf Hf Hf Hf O O O O O Hf O Y O O O Y O O O V O V", "tags": "111110010000110110011101010101100001001110000101001011000001110010111011222111211211211111222111121211121212111112122212112122121112111112111221111111111111", "positions_angstrom": [[6.51, 6.933, 9.993], [0.11, 0.38, 12.605], [0.905, 3.596, 10.892], [4.409, 3.0, 12.645], [7.092, 0.793, 9.802], [4.228, 0.771, 6.328], [3.615, 0.023, 8.683], [0.684, 6.568, 10.343], [8.544, 1.323, 6.444], [1.654, 8.799, 6.949], [7.317, 7.693, 6.426], [6.32, 3.353, 6.481], [7.392, 6.126, 12.697], [6.454, 3.325, 10.646], [10.498, 6.438, 8.87], [6.717, 7.584, 13.138], [7.114, 5.961, 11.128], [3.289, 8.769, 6.78], [4.272, 9.977, 7.298], [6.817, 8.431, 10.617], [10.241, 2.463, 10.94], [8.851, 6.297, 13.338], [1.027, 1.058, 6.16], [6.169, 2.123, 9.519], [3.034, 5.487, 8.346], [4.6, 2.032, 10.083], [7.544, 6.204, 7.068], [0.092, 7.666, 11.299], [8.376, 9.32, 8.309], [4.856, 3.311, 11.11], [7.69, 4.341, 14.682], [3.107, 3.1, 7.455], [0.102, 6.146, 7.29], [7.594, 2.522, 5.896], [7.888, 10.376, 6.029], [9.137, 3.612, 14.634], [9.104, 5.886, 6.761], [1.35, 9.315, 8.49], [2.939, 2.428, 13.126], [9.669, 10.477, 10.272], [0.451, 5.13, 11.255], [2.081, 4.222, 7.99], [1.308, 1.248, 7.765], [0.946, 4.78, 6.982], [2.177, 1.953, 5.382], [1.974, 3.031, 11.964], [8.712, 1.345, 8.089], [6.822, 8.929, 12.178], [7.343, 9.203, 7.029], [6.665, 4.953, 6.488], [6.938, 3.25, 15.602], [1.139, 9.95, 5.902], [5.484, 9.777, 12.556], [3.61, 5.934, 9.794], [8.544, 0.18, 9.213], [5.803, 9.532, 7.42], [6.145, 2.661, 7.959], [0.892, 7.412, 6.64], [7.179, 6.339, 8.647], [6.849, 4.742, 13.349], [1.448, 3.684, 9.377], [0.192, 0.901, 11.096], [2.012, 0.276, 8.877], [4.918, 3.121, 5.644], [2.325, 6.695, 10.422], [10.025, 1.533, 5.8], [1.642, 0.699, 10.383], [9.438, 10.166, 13.489], [4.057, 4.655, 10.68], [3.613, 2.255, 6.155], [4.902, 6.901, 9.747], [8.121, 9.795, 12.562], [2.123, 9.529, 21.718], [9.129, 7.858, 22.849], [0.39, 5.421, 21.24], [9.98, 8.764, 14.092], [9.141, 2.521, 20.6], [8.964, 2.099, 16.017], [9.138, 4.432, 21.746], [0.118, 5.416, 17.238], [4.071, 5.36, 17.298], [7.379, 6.613, 22.977], [2.126, 1.785, 18.618], [7.339, 1.001, 20.462], [5.627, 1.466, 22.423], [0.413, 8.87, 19.551], [5.575, 1.65, 18.676], [10.535, 6.359, 15.504], [1.858, 4.435, 17.211], [5.738, 4.151, 17.874], [3.87, 0.13, 22.256], [7.371, 0.13, 22.267], [5.626, 7.866, 22.842], [3.864, 8.74, 19.549], [3.884, 3.501, 20.224], [9.12, 1.595, 18.727], [0.361, 1.571, 16.649], [3.881, 9.052, 23.559], [4.229, 9.136, 15.056], [9.129, 1.462, 22.439], [0.364, 0.342, 18.461], [2.262, 2.513, 16.557], [3.857, 0.146, 18.536], [3.889, 5.424, 21.239], [0.461, 6.279, 19.094], [2.128, 1.466, 22.421], [3.722, 6.07, 19.224], [2.118, 6.959, 21.042], [7.357, 5.239, 17.631], [3.838, 0.946, 20.428], [9.104, 4.126, 17.382], [4.016, 3.603, 16.292], [2.126, 2.535, 20.612], [5.64, 4.438, 21.736], [2.098, 9.72, 17.995], [0.368, 0.128, 22.266], [5.62, 6.958, 21.036], [3.879, 6.611, 22.98], [5.722, 6.718, 17.487], [0.375, 9.048, 23.567], [3.798, 1.12, 16.713], [7.436, 0.201, 18.557], [7.368, 9.051, 23.567], [8.936, 6.877, 17.482], [2.138, 4.436, 21.737], [0.38, 6.607, 22.986], [7.403, 3.539, 20.151], [7.394, 5.422, 21.238], [0.374, 3.559, 20.175], [2.675, 7.22, 17.049], [5.635, 9.658, 18.051], [5.628, 9.531, 21.707], [5.529, 2.293, 16.724], [7.43, 8.82, 19.569], [9.19, 7.911, 19.188], [5.675, 7.852, 19.133], [5.64, 2.547, 20.623], [2.125, 7.861, 22.847], [3.204, 0.771, 13.161], [7.547, 5.696, 15.618], [0.424, 0.987, 20.431], [9.132, 6.955, 21.041], [9.123, 9.525, 21.721], [2.137, 7.84, 19.076], [9.167, 9.66, 17.872], [0.425, 6.841, 13.248], [4.296, 6.226, 15.336], [5.445, 1.044, 14.674], [2.307, 7.488, 14.185], [8.714, 7.543, 15.414], [7.326, 1.136, 16.78], [7.415, 6.201, 19.38], [8.994, 0.663, 14.659], [4.562, 10.445, 13.894], [2.262, 2.719, 14.534], [3.366, 7.599, 15.429]]}, "run_times": ["melt and quench of 2 cells with the learned potential PET-MAD, 64 runs (156 atoms): 1,928 to 7,287 s each on 4 vCPUs (AMD EPYC, Intel Xeon).", "r²SCAN relaxation, 128 runs (156 atoms): 80 to 894 s each on 16 vCPUs (AMD EPYC, Intel Xeon).", "HSE06 single point, 4 runs (156 atoms): 507 to 569 s each on 16 vCPUs (AMD EPYC)."]}